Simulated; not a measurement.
{"title": "Selective deposition: a molecule's loss from a full layer of AcOH [acetic acid] on amorphous SiO₂ with 4.1 OH per nm², by heat", "notation": "A star marks what is bound to the surface. Where an atom or a bond is called the face's, it may be the layer's.", "scope": "Only a few sorts of loss were searched, and “the by-product” is whatever leaves the layer. The molecule's going back as it came isn't among them. A step that takes a proton of the face's was tried only for a molecule with one nearby. No other isomer of what leaves was searched.", "series": [{"series": "Selective deposition: a molecule's loss from a layer of AcOH [acetic acid] on each surface, by heat", "what_changes": "the surface"}, {"series": "Selective deposition: a molecule's loss from a layer of each inhibitor on amorphous SiO₂ with 4.1 OH per nm², by heat", "what_changes": "the inhibitor"}], "method": {"slab": "The slab was cut from a glass that the learned potential PET-MAD-S 1.6 quenched from the melt, and that r²SCAN+rVV10 relaxed to zero stress. Its lower part is held, and the cut bonds there are capped with H or OH. That potential chose which silanols to condense, and annealed the top, and r²SCAN+rVV10 then chose among several forms. It carries a layer of C₂H₃O₂ from AcOH, held by O–Si bonds, in place of some of the face's OH (AcOH + OH* → C₂H₃O₂* + H₂O), with 5 in the cell, or 3.4 per nm². Learned potentials proposed that packing, and it's full by our own criterion. For each sort of loss up to three molecules were tried, from the half that the potential finds better held (or the nearest pairs, for a disulfide), and the easiest is given. A weaker one may go sooner, and the last ones later. For this record DFT relaxed all but the 34 held atoms of the slab's 126 (Si₂₉C₁₀H₂₂O₆₅), in a periodic cell of 12.05 by 12.04 Å at 91° (1.45 nm²) that is 30 Å high.", "dft": "Plane-wave PAW DFT in our DFT code, with a cutoff of 540 eV (around which the plane waves fade out), the Γ point alone, Gaussian smearing of 0.01 eV and a dipole correction. Each gas is one molecule in a box, at the same cutoff. Structures were converged on r²SCAN+rVV10's own forces, to 0.03 eV/Å unless a doubt says otherwise, by our optimiser, in which a learned potential only chooses the next point. Each energy is then a single point with a search for lower electronic states, magnetic ones included. The values in HSE06-D3(BJ), optB88-vdW, rev-vdW-DF2 and ωB97M-V are such single points on r²SCAN+rVV10's structures, and not those methods' own minima or saddles. VASP 6.6.1 repeated r²SCAN+rVV10's single points, with its own PAW datasets and a cutoff of 600 eV.", "search_for_reactions": "The sorts of reaction were chosen by rule, from the molecule's groups and the face's sites. Each was searched with the potential PET-MAD (PET-MAD-S 1.6, learned from r²SCAN without spin), with D3(BJ) added, from many conformers at a few sites of each kind, by climbing from half-made bonds and by driving them. DFT followed the likeliest paths of the likeliest sorts, going by their tops and by how firmly their products are held. A product is its own path's, and a lower one may lie at another site. A saddle has a negative curvature in DFT, and was followed down on both sides. No barrier was searched for between the layer and a path's own start. A lower path, or another reaction altogether, may exist.", "warnings": "The optimiser's points go through the program's interface for dynamics, which can warn of a trajectory's energy whenever the search jumps to an unrelated structure. A real change of electronic state at a given structure shows against its single point, and is then listed as a doubt.", "states": "All of these are r²SCAN+rVV10's, unless a key names another method. An atom's number is its place in the cell, and a bonded neighbour is any atom within about 1.3 times the sum of the covalent radii, which at a saddle can be a mere contact. Energies count from the surface before the step, with any arriving gas far away. An imaginary wavenumber is from DFT's curvature along a direction that the optimiser's model gave, so its size is a lower limit. A slab's gap and edges are those of the whole thin slab at its k-points, surface states and underside included, so they aren't the material's own. Where a molecule has no bound empty level, its LUMO is a state of its box. The dipole is the whole cell's, and is positive where its positive end is on top. Lists of vibrations hold the other atoms still, and so can give a smaller imaginary one. Positions are those of the molecule and the atoms that hold it, with the vacuum along +z."}, "known_errors": ["This method's transition states missed our check against measurements: r²SCAN+rVV10 put 18 of 19, mostly of small molecules on silicon and metals, lower against the gas than experiments do, and was off by 0.38 eV on average (76% of their mean size, or 3.7 decades in a rate at 250 °C), and rev-vdW-DF2 by 0.30 eV (59%). A second check judged r²SCAN+rVV10's mean errors by pass marks that we fixed beforehand. Its measurements are mostly of small molecules, and its desorptions mostly of weakly bound ones, near 200 K. The 55 free-energy barriers to desorption from metals were 22% off, mostly too high, which passes, but is no better than guessing one value for all (rev-vdW-DF2 was 30% off, mostly too low, and misses). Without Au and Ag r²SCAN+rVV10's error is 32%, which would miss. The 31 on bare oxides and graphite were 18% off, which passes (rev-vdW-DF2 was 29% off, and misses). The 20 prefactors of desorption were 1.5 decades off, mostly too high, which only just passes, but is no better than guessing one value for all. The 16 free-energy barriers to a first reaction on metals were 26% off, mostly too low, which misses (rev-vdW-DF2 was 26% off, mostly too low, and misses). The 14 free-energy barriers to a layer's decomposition on metals were 51% off, mostly too high, which misses, and is no better than guessing one value for all (rev-vdW-DF2 was 50% off, and misses). The worst was four times too high, in a perfect layer that left its fragments no free site, and 3 more layers gave no value. The 10 chances that a precursor reacts at a collision were 4.2 decades off, too high in 8, which misses, and is no better than guessing one value for all (rev-vdW-DF2 was 4.0 decades off, too high in 8, and misses). About half of those references are our estimates from the dose that saturates a face, whereas the calculation is for its best site. The 12 chances that H₂ or CH₄ reacts at a collision with a metal were 1.6 decades off, too high in 12, which passes (rev-vdW-DF2 was 1.0 decades off, too high in 10, and passes). The 43 full layers' densities were 27% off, which misses. On metals the outcome was right for 42 of 43 molecules that react on heating, and 18 of 27 that leave whole, which misses. Another 5 of its slowest cases hadn't ended. No rate was checked for a precursor of Mo, Ru or Hf, on a native oxide, or for any precursor on a layer.", "Outside the rates, energies are electronic ones, extrapolated to no smearing, with no zero-point, thermal or entropy terms and no spin–orbit coupling. They hold for this slab and coverage, and the slab's size wasn't varied for this case.", "The layer is one small, perfect patch, and its neighbours' rearranging adds noise to every energy. A molecule beside a gap, a step or an earlier loss may go much sooner. One that has made further bonds to the face or to its neighbours, which this layer leaves out, may go much later.", "These are calculated steps on ideal slabs, and no forecast of whether or where a film grows, even where the methods agree. A rule that we built on such steps called 22 of 50 published cases of selective deposition rightly (44%), where always saying “no selectivity” gets 25.", "The SiO₂ slab isn't in its lowest form. The values here count from the slab as it was prepared, unless they say otherwise."], "doubts": ["This is one patch of 1.5 nm² of one glass, whose sites differ from each other and from other patches'. It has strained small rings, and hollows about 5 Å deep.", "Some of these results are doubtful; see the notes after them."], "reactions": [{"sort": "leaving with a proton of the face's", "equation": "C₂H₃O₂* + H* → AcOH", "reacting_bonds": {"where_the_path's_search_began": "with the proton of an OH bonded to one Si, for the third molecule that was tried", "bonds_to_form": ["H91–O109", "O90–Si74"], "bonds_to_break": ["O90–H91", "O108–Si74"]}, "outcome": "Two saddles were found on the path.", "values": [{"quantity": "energy of the highest saddle, from the surface before it", "eV": {"r²SCAN+rVV10": 1.04, "HSE06-D3(BJ)": 1.13, "optB88-vdW": 0.96, "rev-vdW-DF2": 0.92, "ωB97M-V": 1.04, "r²SCAN+rVV10 in VASP": 1.08}, "agreement": "The slab's 5 methods with dispersion agree on the sign, and span 0.21 eV, or 20% of r²SCAN+rVV10's value."}, {"quantity": "reaction energy with all the products on the surface, from the surface before it", "eV": {"r²SCAN+rVV10": 0.87, "HSE06-D3(BJ)": 0.95, "optB88-vdW": 0.79, "rev-vdW-DF2": 0.75, "ωB97M-V": 0.88, "r²SCAN+rVV10 in VASP": 0.9}, "agreement": "The slab's 5 methods with dispersion agree on the sign, and span 0.20 eV, or 23% of r²SCAN+rVV10's value."}, {"quantity": "reaction energy with the by-product in the gas, from the surface before it", "eV": {"r²SCAN+rVV10": 1.58, "HSE06-D3(BJ)": 1.57, "optB88-vdW": 1.54, "rev-vdW-DF2": 1.35, "ωB97M-V": 1.6, "r²SCAN+rVV10 in VASP": 1.62}, "agreement": "The slab's 5 methods with dispersion agree on the sign, and span 0.25 eV, or 16% of r²SCAN+rVV10's value."}, {"quantity": "desorption energy of the by-product, which includes the surface's relaxation afterwards, with no barrier searched for", "eV": {"r²SCAN+rVV10": 0.71, "HSE06-D3(BJ)": 0.62, "optB88-vdW": 0.75, "rev-vdW-DF2": 0.6, "ωB97M-V": 0.72, "r²SCAN+rVV10 in VASP": 0.72}, "agreement": "The slab's 5 methods with dispersion agree on the sign, and span 0.15 eV, or 21% of r²SCAN+rVV10's value."}], "notes": ["Where two minima follow each other on the path, the saddle between them wasn't located. They can differ in conformation or in bonding."], "states": [{"state": "the path's start", "is": "a minimum", "energy_eV": 0.08, "lengths_Å": {"H91–O109": 1.73, "O90–Si74": 2.91, "O90–H91": 0.98, "O108–Si74": 1.64}}, {"state": "saddle 1", "is": "a saddle", "energy_eV": 0.66, "lengths_Å": {"H91–O109": 1.13, "O90–Si74": 1.97, "O90–H91": 1.29, "O108–Si74": 1.77}, "angles_deg": {"O90–H91–O109": 160, "H91–O90–Si74": 98, "O108–Si74–O90": 85}, "imaginary_wavenumber_per_cm": 196, "bonded_neighbours_Å": {"Si74": "O63 1.65, O78 1.66, O77 1.68, O108 1.77, O90 1.97", "O90": "Si72 1.63, Si74 1.97", "H91": "O109 1.13", "O108": "C107 1.28, Si74 1.77", "O109": "H91 1.13, C107 1.27"}, "bader_charges_e": {"Si74": 3.35, "O90": -1.58, "H91": 0.65, "O108": -1.37, "O109": -1.22}, "gap_eV": {"r²SCAN+rVV10": 4.69, "HSE06-D3(BJ)": 6.06}, "dipole_e_Å": 0.62}, {"state": "intermediate 1", "is": "a minimum", "energy_eV": 0.57, "lengths_Å": {"H91–O109": 1.03, "O90–Si74": 1.88, "O90–H91": 1.52, "O108–Si74": 1.87}, "other_bonds_since_the_reactants": "Si74–O95 formed"}, {"state": "intermediate 2", "is": "a minimum", "energy_eV": 0.55, "lengths_Å": {"H91–O109": 1.02, "O90–Si74": 1.87, "O90–H91": 1.54, "O108–Si74": 1.87}, "other_bonds_since_the_reactants": "Si74–O95 formed"}, {"state": "saddle 2", "is": "a saddle", "energy_eV": 1.04, "lengths_Å": {"H91–O109": 0.97, "O90–Si74": 1.78, "O90–H91": 2.62, "O108–Si74": 2.9}, "angles_deg": {"O90–H91–O109": 140, "H91–O90–Si74": 113, "O108–Si74–O90": 74}, "imaginary_wavenumber_per_cm": 61, "bonded_neighbours_Å": {"Si74": "O63 1.65, O78 1.68, O77 1.71, O90 1.78, O95 1.83", "O90": "Si72 1.59, Si74 1.78", "H91": "O109 0.97", "O108": "C107 1.21", "O109": "H91 0.97, C107 1.35"}, "bader_charges_e": {"Si74": 3.36, "O90": -1.66, "H91": 0.61, "O108": -1.25, "O109": -1.17}, "gap_eV": {"r²SCAN+rVV10": 4.21, "HSE06-D3(BJ)": 5.56}, "dipole_e_Å": 0.34, "other_bonds_since_the_reactants": "Si74–O95 formed"}, {"state": "the path's end", "is": "a minimum", "energy_eV": 0.87, "lengths_Å": {"H91–O109": 0.98, "O90–Si74": 1.79, "O90–H91": 3.25, "O108–Si74": 3.86}, "bonded_neighbours_Å": {"Si74": "O63 1.66, O78 1.67, O77 1.72, O90 1.79, O95 1.80", "O90": "Si72 1.59, Si74 1.79", "H91": "O109 0.98", "O108": "C107 1.21", "O109": "H91 0.98, C107 1.34"}, "bader_charges_e": {"Si74": 3.35, "O90": -1.65, "H91": 0.62, "O108": -1.25, "O109": -1.19}, "gap_eV": {"r²SCAN+rVV10": 4.11, "HSE06-D3(BJ)": 5.46}, "dipole_e_Å": 0.22, "other_bonds_since_the_reactants": "Si74–O95 formed"}, {"state": "the surface after the step", "is": "a minimum", "lengths_Å": {"O90–Si74": 1.78}, "bonded_neighbours_Å": {"Si74": "O63 1.66, O78 1.67, O77 1.71, O90 1.78, O95 1.82", "O90": "Si72 1.59, Si74 1.78"}, "bader_charges_e": {"Si74": 3.35, "O90": -1.65}, "gap_eV": {"r²SCAN+rVV10": 3.81, "HSE06-D3(BJ)": 5.17}, "band_edges_from_the_vacuum_eV": {"r²SCAN+rVV10": {"highest_filled": -6.33, "lowest_empty": -2.53}, "HSE06-D3(BJ)": {"highest_filled": -7.26, "lowest_empty": -2.09}}, "dipole_e_Å": 0.19, "other_bonds_since_the_reactants": "Si74–O95 formed"}, {"state": "the leaving gas", "is": "a molecule of C₂H₄O₂", "lengths_Å": {"H91–O109": 0.97}, "bonded_neighbours_Å": {"H91": "O109 0.97", "O108": "C107 1.20", "O109": "H91 0.97, C107 1.36"}, "bader_charges_e": {"H91": 0.59, "O108": -1.23, "O109": -1.15}, "homo_lumo_gap_eV": {"r²SCAN+rVV10": 6.05, "HSE06-D3(BJ)": 7.23}}], "vibrations_at_its_top": {"method": "r²SCAN+rVV10, harmonic, with imaginary wavenumbers written as negative", "moving_atoms": "C2H4O3Si", "zero_point_energy_less_the_reactants_eV": -0.02, "wavenumbers_per_cm": [3650, 3158, 3119, 3038, 1773, 1476, 1462, 1388, 1338, 1197, 1055, 1012, 878, 874, 715, 635, 593, 584, 560, 547, 443, 438, 349, 145, 115, 104, 75, 64, 48, -53]}, "positions_Å": {"saddle 2": "O63 6.90 2.88 13.18; Si72 8.48 5.29 14.50; Si74 7.44 2.44 14.68; O77 6.27 1.22 14.97; O78 8.65 1.27 14.75; O90 8.66 3.72 14.74; H91 10.13 3.66 16.91; O95 6.32 3.53 15.65; C106 9.27 1.45 19.05; C107 9.13 2.50 18.01; O108 8.08 2.81 17.49; O109 10.29 3.09 17.68; H110 8.41 1.48 19.72; H111 10.20 1.53 19.61; H112 9.23 0.49 18.53", "the surface after the step": "O63 6.90 2.90 13.21; Si72 8.52 5.25 14.48; Si74 7.48 2.39 14.67; O77 6.28 1.20 14.92; O78 8.68 1.23 14.81; O90 8.71 3.68 14.69; O95 6.57 3.39 15.90"}}], "other_sorts_that_were_searched": [{"sort": "loss of its tail with a proton of the face's", "equation": "C₂H₃O₂* + H* → CH₄ + CO₂*", "outcome": "The potential ranked it behind those above, so DFT didn't follow it."}], "rates": {"about": "Rates are by transition-state theory, from each named method's energies on r²SCAN+rVV10's structures, with a value for each temperature. The spread is the range of the methods' logarithms. rev-vdW-DF2 and optB88-vdW are close kin, so their agreement shows little. Gases are ideal, with their translation, rigid rotation, symmetry number and spin. Calculated vibrations are r²SCAN+rVV10's harmonic ones, of the whole molecule and of the surface's light atoms that it engages. A small imaginary one counts as real, and any under 50 cm⁻¹ is raised to that. Every site is taken to cover 0.2 nm², to match the calculated one, to ignore its neighbours and to trap each molecule that strikes it while it's empty. Desorption follows from that by detailed balance. “At once” marks a constant over kT/h, about 10¹³ s⁻¹, where this theory fails and no spread is given. A reaction's rate is how fast an unreacted site is converted for good, if that were its only reaction. A layer's group that leaves as a molecule counts as lost only once it's in the gas. Tunnelling, other conformers and a weakly bound molecule's free gliding are left out, so the spread isn't the whole error. These are single steps on an ideal face, and not rates of growth.", "celsius": [150, 250, 350, 450], "reactions": [{"equation": "C₂H₃O₂* + H* → AcOH", "vibrations": "calculated", "over_its_transition_state": {"log10_prefactor_per_second_at_250_C": 13.8, "arrhenius_activation_energy_eV_at_250_C": {"r²SCAN+rVV10": 1.05, "rev-vdW-DF2": 0.93, "optB88-vdW": 0.97, "HSE06-D3(BJ)": 1.14, "ωB97M-V": 1.05}, "log10_rate_constant_per_second": {"r²SCAN+rVV10": [1.2, 3.6, 5.3, 6.4], "rev-vdW-DF2": [2.8, 4.9, 6.3, 7.3], "optB88-vdW": [2.3, 4.5, 6.0, 7.1], "HSE06-D3(BJ)": [0.2, 2.8, 4.6, 5.9], "ωB97M-V": [1.2, 3.6, 5.3, 6.4], "spread": [2.6, 2.1, 1.7, 1.4]}}, "log10_reverse_rate_constant_per_second": {"r²SCAN+rVV10": [10.4, 10.8, 11.0, 11.2], "rev-vdW-DF2": [10.4, 10.8, 11.1, 11.2], "optB88-vdW": [10.4, 10.8, 11.0, 11.2], "HSE06-D3(BJ)": [10.3, 10.7, 11.0, 11.2], "ωB97M-V": [10.4, 10.8, 11.1, 11.3], "spread": [0.1, 0.1, 0.1, 0.1]}, "desorption_of_its_by_product": {"log10_prefactor_per_second_at_250_C": 16.6, "arrhenius_activation_energy_eV_at_250_C": {"r²SCAN+rVV10": 0.6, "rev-vdW-DF2": 0.5, "optB88-vdW": 0.65, "HSE06-D3(BJ)": 0.52, "ωB97M-V": 0.62}, "log10_rate_constant_per_second": {"r²SCAN+rVV10": [9.4, 10.8, 11.7, 12.3], "rev-vdW-DF2": [10.7, 11.8, 12.6, 13.1], "optB88-vdW": [8.8, 10.3, 11.3, 12.0], "HSE06-D3(BJ)": [10.4, 11.6, 12.4, 13.0], "ωB97M-V": [9.2, 10.7, 11.6, 12.3], "spread": [1.9, 1.5, 1.3, 1.1]}}, "log10_rate_per_site_per_second": {"r²SCAN+rVV10": [0.2, 3.3, 5.2, 6.4], "rev-vdW-DF2": [2.6, 4.8, 6.3, 7.3], "optB88-vdW": [0.8, 3.9, 5.8, 7.0], "HSE06-D3(BJ)": [0.0, 2.8, 4.6, 5.8], "ωB97M-V": [0.0, 3.3, 5.2, 6.4], "spread": [2.6, 2.0, 1.7, 1.5]}}]}, "notes_on_the_results": {"doubts": ["The step C₂H₃O₂* + H* → AcOH uses up a cell's 1 remaining acidic H, so by itself it can take at most 1 of its 5 molecules, and only thins the layer.", "The layer is crowded, in that its weakest molecule gains 0.3 eV less than a lone one in r²SCAN+rVV10. Any one molecule's loss can relieve that, so a fast loss may only thin the layer."]}, "run_times": ["r²SCAN+rVV10 relaxation in our DFT code, with the learned potential PET-MAD choosing the steps, 2 runs (118 to 126 atoms): 54 to 112 s each on 16 vCPUs (AMD EPYC).", "r²SCAN+rVV10 single point in our DFT code, with a search for lower electronic states, 8 runs (118 to 126 atoms): 53 to 199 s each on 16 vCPUs (AMD EPYC, Intel Xeon).", "search for the step's paths with the learned potential PET-MAD and D3(BJ), 2 runs (126 atoms): 6,410 to 7,056 s each on 32 vCPUs (AMD EPYC).", "r²SCAN+rVV10 search for saddles and their ends in our DFT code, with the learned potential PET-MAD choosing the steps (126 atoms): 902 s on 16 vCPUs (AMD EPYC).", "r²SCAN+rVV10 relaxation of a molecule in our DFT code, with the learned potential PET-MAD choosing the steps (8 atoms): 37 s on 8 vCPUs (Intel Xeon).", "r²SCAN+rVV10 single point of a molecule in our DFT code, with a search for lower electronic states (8 atoms): 49 s on 8 vCPUs (Intel Xeon).", "rev-vdW-DF2 single point of a molecule in our DFT code, with a search for lower electronic states (8 atoms): 25 s on 8 vCPUs (Intel Xeon).", "optB88-vdW single point of a molecule in our DFT code, with a search for lower electronic states (8 atoms): 46 s on 8 vCPUs (Intel Xeon).", "HSE06-D3(BJ) single point of a molecule in our DFT code, with a search for lower electronic states (8 atoms): 30 s on 8 vCPUs (Intel Xeon).", "ωB97M-V single point of a molecule in our DFT code, with a search for lower electronic states (8 atoms): 130 s on 8 vCPUs (Intel Xeon).", "rev-vdW-DF2 single point in our DFT code, with a search for lower electronic states (126 atoms): 63 s on 16 vCPUs (AMD EPYC).", "optB88-vdW single point in our DFT code, with a search for lower electronic states (126 atoms): 57 s on 16 vCPUs (AMD EPYC).", "HSE06-D3(BJ) single point in our DFT code, with a search for lower electronic states (126 atoms): 15 s on one H200.", "ωB97M-V single point in our DFT code, with a search for lower electronic states (126 atoms): 29 s on one H100.", "rev-vdW-DF2 single points on 4 structures in our DFT code, with a search for lower electronic states (126 atoms): 181 s on 16 vCPUs (AMD EPYC).", "optB88-vdW single points on 4 structures in our DFT code, with a search for lower electronic states (126 atoms): 187 s on 16 vCPUs (AMD EPYC).", "HSE06-D3(BJ) single points on 4 structures in our DFT code, with a search for lower electronic states (126 atoms): 864 s on 16 vCPUs (AMD EPYC).", "ωB97M-V single points on 4 structures in our DFT code, with a search for lower electronic states (126 atoms): 4,125 s on 16 vCPUs (Intel Xeon).", "r²SCAN+rVV10 force constants by finite differences in our DFT code, 5 runs (118 to 126 atoms): 108 to 1,036 s each on 16 vCPUs (AMD EPYC, Intel Xeon).", "r²SCAN+rVV10 force constants by finite differences in our DFT code (8 atoms): 430 s on 8 vCPUs (Intel Xeon)."]}